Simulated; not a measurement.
{"formula": "La10NiSi5", "space_group": "Fmm2", "property": "relaxed structure and formation energy", "method": {"name": "r²SCAN", "program": "dft", "known_error": "On alloys and other crystals with few anions or none in our tests, it missed measured formation enthalpies by 0.05 eV per atom and volumes by 1.5% on average. Its competing phases and elements may have used any of our builds. Put on one zero, their energies agreed within 0.13 meV per atom in nine of ten, but about one magnetic run in fifty ended in another state."}, "notes": ["A learned potential took the relaxation's first steps, and DFT finished it. No distortion of lower symmetry was looked for, except any that an order of spins or orbitals brings, so the crystal may be unstable against one.", "The hull is built from a list of measured and predicted phases of these elements, in the same method. Most of those were relaxed by a learned potential and then loosely by DFT, which in a few left the potential's cell as it was.", "In our tests the cohesive energies of 22 transition metals missed by 0.4 eV per atom on average, and a compound carries its elements' errors in proportion.", "The states at the Fermi level are averaged over about 0.1 eV.", "A label such as La1 counts that element's sites, in the structure's order.", "The formation energy is relative to double hcp La, ferromagnetic fcc Ni and diamond Si.", "Our list of phases has no other structure of this formula, so none was compared.", "r²SCAN can give a metal moments that are too large, or that the real one lacks, and can choose the wrong order."], "structure": {"cell": {"a": 11.001, "b": 14.44, "c": 11.345}, "sites": [["La", "8c", 0, 0.144, 0], ["La", "8c", 0, 0.1582, 0.34], ["La", "8d", 0.2127, 0, 0.447], ["La", "16e", 0.1745, 0.1447, 0.681], ["Ni", "4a", 0, 0, 0.583], ["Si", "4a", 0, 0, 0.7954], ["Si", "8b", 0.25, 0.25, 0.4279], ["Si", "8d", 0.1125, 0, 0.1785]], "relaxed_in": "r²SCAN", "before_relaxation": {"source": "a guess, made by putting other elements into another crystal's structure, and relaxing or resizing it with learned potentials", "space_group": "Fmm2", "cell": {"a": 10.994, "b": 14.187, "c": 11.414}, "sites": [["La", "8c", 0, 0.1465, 0], ["La", "8c", 0, 0.1531, 0.3479], ["La", "8d", 0.2298, 0, 0.4342], ["La", "16e", 0.1713, 0.1467, 0.6773], ["Ni", "4a", 0, 0, 0.5797], ["Si", "4a", 0, 0, 0.7965], ["Si", "8b", 0.25, 0.25, 0.4247], ["Si", "8d", 0.1119, 0, 0.1757]]}}, "values": {"formation_energy_eV_per_atom": -0.597, "energy_above_hull_meV_per_atom": 8, "cohesive_energy_eV_per_atom": 4.8, "band_gap_eV": 0.0, "states_at_fermi_level_per_eV_per_atom": 0.65, "unenhanced_sommerfeld_coefficient_mJ_per_K2_per_mol_of_atoms": 1.53, "density_g_per_cm3": 5.85, "volume_Å3_per_atom": 28.16, "magnetic_order": "antiferromagnetic", "kind_of_order_is_decided_in_this_method": true, "net_moment_μB_per_formula_unit": 0.0, "dimensions_of_bonding": 3, "is_polar": true, "nearest_neighbours_Å": {"Ni–Si": 2.41, "Si–Si": 2.47, "La–Ni": 2.8, "La–Si": 3.12}, "neighbours": {"La1": "5 Si (1 at 3.12, 2 at 3.16 and 2 at 3.25 Å) and 4 La (1 at 3.38, 2 at 3.83 and 1 at 3.86 Å)", "La2": "4 Si (2 at 3.18 and 2 at 3.21 Å), 8 La at 3.38 to 4.01 Å and 1 Ni at 3.58 Å", "La3": "1 Ni at 2.80 Å, 5 Si at 3.24 to 3.64 Å and 8 La at 3.40 to 3.87 Å", "La4": "1 Ni at 3.05 Å, 4 Si at 3.12 to 3.35 Å and 10 La at 3.40 to 4.18 Å", "Ni": "1 Si at 2.41 Å and 8 La (2 at 2.80, 4 at 3.05 and 2 at 3.58 Å)", "Si1": "1 Ni at 2.41 Å and 8 La (6 at 3.12 and 2 at 3.60 Å)", "Si2": "10 La at 3.21 to 3.64 Å", "Si3": "1 Si at 2.47 Å and 8 La at 3.14 to 3.26 Å"}, "lowest_mixture_of_other_formulas": [{"formula": "La5Si3", "space_group": "I4/mcm", "share_of_atoms": 0.753, "formation_energy_eV_per_atom": -0.676, "structure_is_from": "the Materials Project"}, {"formula": "La7Ni3", "space_group": "P6_3mc", "share_of_atoms": 0.142, "formation_energy_eV_per_atom": -0.2, "structure_is_from": "the Materials Project"}, {"formula": "La11Ni4Si6", "space_group": "C2/m", "share_of_atoms": 0.105, "formation_energy_eV_per_atom": -0.636, "structure_is_by_analogy": true}], "energy_above_that_mixture_meV_per_atom": 8}, "run_times": {"relaxation_and_ground_state": ["The learned potential PET-OMat, first guess at the structure, which DFT may not use (16 atoms): 8 s on 4 vCPUs (AMD EPYC).", "r²SCAN single point, 2 runs (16 atoms): 32 s (75 k-points, light settings) and 1.8 min (3×3×3 k-mesh, spin-polarised) on 4 vCPUs (AMD EPYC).", "r²SCAN single point, 17 runs (spin-polarised): from 28 s (16 atoms, 75 k-points, light settings) to 4.2 min (32 atoms, 64 k-points, light settings) on 16 vCPUs (AMD EPYC), summing to 29 min.", "r²SCAN relaxation, 2 runs (spin-polarised): 1.9 min (16 atoms, 96 k-points, 8 steps) and 2.2 min (32 atoms, 48 k-points, 6 steps) on 16 vCPUs (AMD EPYC).", "r²SCAN single point with band energies (32 atoms, 128 k-points, bands at 70 k-points, spin-polarised): 5.6 min on 16 vCPUs (AMD EPYC).", "Together these used 10 vCPU-hours."]}}